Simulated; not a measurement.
{"material": "amorphous SiO₂/largely crystalline HfO₂ with an oxide layer of 50% Al and 50% Mg", "family": "dipole layers between amorphous silica and largely crystalline hafnia", "design": {"dopant": "Al", "codopant": "Mg", "share": 50}, "added_cations_1e14_per_cm2": {"Al": 3.63, "Mg": 3.63}, "method": "Learned potentials made this structure. NEP89 quenched the two films, and PET-MAD relaxed them, and then, with every mass set to 25 u, melted the middle of the stack at 5000 K, held it at 3200 K for 4.5 ps, cooled it to 1400 K in 9 ps and then to 100 K, and relaxed it. r²SCAN at 500 eV (PAW, Γ point, dipole correction) then relaxed it for up to 12 steps, towards 0.12 eV/Å. Atoms tagged 0 stayed where the potentials put them, and those tagged 2 moved as one body. The undoped stacks' and crystalline oxides' values were calculated beforehand in the DFT code, with the same PAW files. A threshold shift is the vacuum step of a blank, which is the same stack with a layer of HfO₂, less this stack's.", "check_against_measurements": "This method missed its check: for six elements, differences between mean shifts were 0.32 V off, where 0.25 was allowed and predicting no change gives 0.44. That supports a large change's direction, and not its size. The other quantities are unchecked. Measured with Al alone, in other stacks: +40 mV for each 10¹⁴/cm² (Suarez-Segovia et al., IEEE Electron Device Letters), and +0.12 V for 0.56 nm of its oxide (Zheng et al., IEEE Transactions on Electron Devices, 2022).", "limits": "There is no silicon channel, gate metal or fixed charge, and the layer was put at the interface by hand. The potentials have no explicit long-range electrostatics. PET-MAD's energies favour large dipoles more than r²SCAN's do, so it probably exaggerates differences between layers. The slab's free faces can set its gap. The melt's height is fixed by an assumed volume for each oxide, which the added thickness mostly repeats.", "note": "This is one small glass. Its step scatters from glass to glass by 0.6 to 1.2 V, depending on the layer, so only the mean of many is a prediction. A state's shares are as the DFT code divides it among the atoms, and another division would give other shares.", "zero_of_the_shifts": "The blank only adds HfO₂ to HfO₂, which should shift nothing, yet its vacuum step lies 0.26 ± 0.05 V from that of the stack with no layer, for an unknown cause. So the zero of these shifts is unsure by about that much, and those from the blank were mostly more negative than the measured ones.", "threshold_shift_of_all_cells_V": {"mean": -0.264, "standard_error": 0.083, "cells": 128, "mean_from_the_stack_with_no_layer": 0.0}, "r2SCAN": {"vacuum_step_hafnia_less_silica_eV": -0.697, "slab_gap_eV": 3.547, "highest_filled_state_shares": {"O": 0.93, "Si": 0.0, "Hf": 0.02, "Mg": 0.0, "Al": 0.05}, "lowest_empty_state_shares": {"O": 0.39, "Si": 0.0, "Hf": 0.61, "Mg": 0.0, "Al": 0.0}, "threshold_shift_V": -0.672, "largest_force_left_eV_per_angstrom": 0.098, "dopants": {"Al": {"effective_coordination_number": 4.04, "oxygen_bond_angstrom": 1.795, "share_of_its_oxygens_on_Si": 0.38, "share_of_its_oxygens_on_Hf": 0.69}, "Mg": {"effective_coordination_number": 4.39, "oxygen_bond_angstrom": 2.019, "share_of_its_oxygens_on_Si": 0.56, "share_of_its_oxygens_on_Hf": 0.5}}, "Si_O_Si_bridges": 41, "oxygens_on_one_Si": 13, "O_O_bonds": 0}, "structure_from_the_learned_potentials": {"cell_angstrom": [10.5, 10.5, 28.0], "elements": "O O Si O O O O Si Si O O Si O O O Si O O Si Si Si O O Si O O O Si O O Si Si O O O O O Si Si O O O Si Si O O Si O O Si O O O O O O O O O Si O Si Si O O O O Si Si O O Si Hf O O O Hf Hf O O O Hf O Hf O Hf Hf O O Hf Hf O O O O Hf O O O O Hf Hf O Hf Hf O O O O O O O O O Hf Hf Hf Hf O O O O O Hf O O Hf O O O O Hf O O O Hf Hf O O O Hf O O O O O O Mg Al O Al Mg Al O O O O Mg O Mg O Al", "tags": "100010111010110001101101111100110011101101010001000101011110010100001000112212121111212222222122211212122112112211121222122111111112122211221221111111111111111111", "positions_angstrom": [[9.923, 1.261, 11.222], [0.514, 7.755, 7.951], [7.578, 5.099, 5.99], [5.448, 2.96, 7.344], [0.097, 9.588, 10.19], [6.96, 9.418, 5.773], [9.043, 7.831, 11.354], [8.783, 2.393, 11.429], [2.662, 0.545, 9.409], [1.35, 4.02, 5.406], [7.704, 9.93, 13.206], [0.034, 3.964, 6.39], [1.242, 1.386, 9.201], [3.868, 7.804, 13.822], [3.249, 5.728, 5.636], [6.077, 6.374, 8.244], [7.47, 6.648, 5.416], [9.93, 6.01, 9.767], [0.028, 0.649, 9.907], [3.808, 7.034, 6.4], [4.766, 3.31, 11.262], [5.486, 4.657, 11.899], [5.039, 7.69, 5.571], [10.27, 4.306, 13.077], [2.786, 5.747, 11.751], [7.575, 10.122, 10.389], [7.859, 2.245, 10.03], [6.29, 5.928, 11.362], [6.71, 7.757, 7.677], [0.316, 5.029, 7.581], [7.611, 0.765, 9.357], [10.445, 8.722, 11.547], [4.504, 6.445, 7.774], [2.979, 3.756, 7.477], [3.501, 4.948, 14.519], [2.781, 0.279, 10.945], [7.85, 5.588, 11.499], [4.164, 3.02, 8.301], [9.321, 6.199, 11.256], [7.987, 2.123, 12.769], [4.05, 3.232, 5.153], [2.011, 6.357, 9.366], [5.555, 2.891, 5.738], [9.028, 9.605, 14.046], [9.461, 0.794, 8.584], [3.743, 1.508, 8.709], [9.966, 0.881, 7.054], [5.05, 9.812, 12.476], [0.534, 10.145, 6.742], [2.902, 4.169, 5.886], [2.411, 9.718, 8.481], [6.074, 6.298, 9.821], [6.595, 4.036, 5.226], [5.418, 1.897, 11.59], [0.008, 2.388, 6.778], [5.962, 7.345, 12.165], [3.362, 3.155, 12.067], [3.708, 7.971, 11.028], [1.179, 7.742, 11.475], [0.559, 6.25, 8.592], [9.084, 4.483, 5.824], [4.536, 8.302, 12.402], [1.488, 8.949, 7.396], [4.579, 3.73, 9.692], [8.576, 0.774, 6.244], [6.12, 1.372, 5.563], [6.996, 5.216, 7.525], [7.029, 0.372, 6.499], [2.435, 6.964, 10.832], [2.605, 8.134, 6.51], [6.599, 0.377, 8.123], [6.583, 7.89, 6.052], [8.484, 2.173, 14.911], [3.132, 7.469, 16.261], [6.425, 5.323, 22.839], [1.506, 0.075, 21.033], [4.166, 3.844, 18.394], [2.617, 8.822, 21.315], [10.102, 2.149, 18.659], [9.283, 3.573, 20.834], [4.331, 5.752, 17.91], [9.305, 6.797, 18.626], [7.75, 10.342, 17.221], [0.947, 3.64, 18.72], [3.983, 1.825, 22.803], [4.913, 1.058, 15.853], [0.031, 0.072, 22.42], [4.036, 0.076, 20.839], [9.232, 1.824, 22.794], [2.62, 1.825, 21.324], [7.867, 5.322, 21.311], [9.23, 5.328, 22.79], [6.426, 8.818, 22.839], [2.8, 8.81, 19.123], [1.174, 1.823, 22.847], [5.282, 0.069, 22.424], [4.034, 3.572, 20.84], [0.554, 10.333, 17.552], [1.701, 9.53, 14.737], [6.752, 3.57, 21.032], [2.618, 6.995, 18.196], [5.28, 7.07, 22.417], [8.317, 8.97, 19.27], [5.281, 3.571, 22.425], [7.869, 1.822, 21.317], [1.293, 3.957, 13.57], [2.368, 5.159, 19.284], [1.503, 3.573, 21.034], [7.733, 5.458, 19.25], [4.904, 0.684, 18.108], [9.281, 7.072, 20.828], [6.753, 0.071, 21.03], [7.986, 7.045, 17.219], [6.097, 3.788, 18.294], [8.135, 3.484, 18.509], [0.028, 3.573, 22.422], [6.864, 8.326, 16.083], [2.617, 5.324, 21.317], [1.173, 5.325, 22.841], [9.285, 0.076, 20.832], [0.668, 7.181, 18.074], [4.031, 7.07, 20.833], [6.426, 1.819, 22.843], [6.469, 10.106, 18.711], [7.705, 1.544, 19.226], [1.986, 4.039, 17.105], [9.391, 0.254, 18.558], [2.553, 2.083, 19.135], [4.105, 2.788, 16.658], [5.888, 8.395, 18.011], [6.554, 1.559, 14.837], [0.028, 7.072, 22.414], [8.586, 8.415, 15.015], [1.5, 7.073, 21.022], [3.983, 8.82, 22.79], [7.867, 8.821, 21.309], [2.485, 3.117, 15.385], [9.897, 4.809, 18.358], [6.751, 7.072, 21.022], [1.175, 8.819, 22.839], [2.931, 0.191, 18.439], [9.232, 8.823, 22.785], [3.981, 5.325, 22.795], [9.324, 3.858, 14.266], [5.127, 9.541, 15.484], [9.739, 3.688, 11.622], [1.034, 1.902, 15.633], [7.286, 8.829, 11.708], [3.261, 9.033, 15.314], [3.034, 0.001, 16.539], [0.891, 0.166, 15.762], [6.242, 6.222, 17.98], [2.816, 4.577, 12.918], [8.269, 2.962, 16.66], [3.672, 1.617, 14.388], [5.816, 6.715, 15.624], [9.578, 0.381, 14.965], [3.688, 1.054, 12.413], [10.214, 5.857, 12.572], [6.457, 0.858, 12.87], [10.227, 9.407, 12.954], [4.163, 6.492, 15.116]]}, "structure_after_r2SCAN": {"cell_angstrom": [10.5, 10.5, 28.0], "elements": "O O Si O O O O Si Si O O Si O O O Si O O Si Si Si O O Si O O O Si O O Si Si O O O O O Si Si O O O Si Si O O Si O O Si O O O O O O O O O Si O Si Si O O O O Si Si O O Si Hf O O O Hf Hf O O O Hf O Hf O Hf Hf O O Hf Hf O O O O Hf O O O O Hf Hf O Hf Hf O O O O O O O O O Hf Hf Hf Hf O O O O O Hf O O Hf O O O O Hf O O O Hf Hf O O O Hf O O O O O O Mg Al O Al Mg Al O O O O Mg O Mg O Al", "tags": "100010111010110001101101111100110011101101010001000101011110010100001000112212121111212222222122211212122112112211121222122111111112122211221221111111111111111111", "positions_angstrom": [[9.913, 1.213, 11.222], [0.514, 7.755, 7.951], [7.578, 5.099, 5.99], [5.448, 2.96, 7.344], [0.095, 9.549, 10.155], [6.96, 9.418, 5.773], [9.054, 7.774, 11.343], [8.773, 2.344, 11.422], [2.664, 0.538, 9.403], [1.35, 4.02, 5.406], [7.727, 9.868, 13.172], [0.034, 3.964, 6.39], [1.243, 1.375, 9.218], [3.892, 7.618, 13.772], [3.249, 5.728, 5.636], [6.077, 6.374, 8.244], [7.47, 6.648, 5.416], [9.958, 5.97, 9.777], [0.03, 0.617, 9.906], [3.808, 7.034, 6.4], [4.782, 3.239, 11.248], [5.506, 4.582, 11.893], [5.039, 7.69, 5.571], [10.249, 4.225, 13.086], [2.711, 5.635, 11.715], [7.614, 10.074, 10.358], [7.856, 2.219, 10.02], [6.315, 5.848, 11.348], [6.71, 7.757, 7.677], [0.316, 5.029, 7.581], [7.621, 0.739, 9.353], [10.454, 8.674, 11.508], [4.504, 6.445, 7.774], [2.979, 3.756, 7.477], [3.511, 4.762, 14.457], [2.779, 0.205, 10.923], [7.872, 5.513, 11.46], [4.164, 3.02, 8.301], [9.341, 6.141, 11.267], [7.966, 2.049, 12.748], [4.05, 3.232, 5.153], [2.026, 6.335, 9.328], [5.555, 2.891, 5.738], [9.035, 9.474, 14.01], [9.461, 0.794, 8.584], [3.743, 1.508, 8.709], [9.966, 0.881, 7.054], [5.067, 9.696, 12.448], [0.534, 10.145, 6.742], [2.902, 4.169, 5.886], [2.411, 9.718, 8.481], [6.08, 6.252, 9.816], [6.595, 4.036, 5.226], [5.438, 1.817, 11.545], [0.008, 2.388, 6.778], [5.999, 7.26, 12.156], [3.368, 3.059, 12.025], [3.737, 7.847, 11.012], [1.186, 7.689, 11.436], [0.559, 6.25, 8.592], [9.084, 4.483, 5.824], [4.562, 8.18, 12.386], [1.488, 8.949, 7.396], [4.596, 3.711, 9.691], [8.576, 0.774, 6.244], [6.12, 1.372, 5.563], [6.996, 5.216, 7.525], [7.029, 0.372, 6.499], [2.435, 6.884, 10.817], [2.605, 8.134, 6.51], [6.599, 0.377, 8.123], [6.583, 7.89, 6.052], [8.496, 2.009, 14.863], [3.152, 7.228, 16.205], [6.404, 4.989, 22.749], [1.485, -0.259, 20.943], [4.173, 3.525, 18.358], [2.596, 8.488, 21.225], [10.072, 1.844, 18.563], [9.262, 3.239, 20.744], [4.342, 5.422, 17.798], [9.294, 6.504, 18.544], [7.698, 10.021, 17.139], [0.942, 3.329, 18.606], [3.962, 1.491, 22.713], [4.917, 0.817, 15.809], [0.01, -0.263, 22.33], [4.015, -0.259, 20.749], [9.211, 1.49, 22.704], [2.599, 1.49, 21.234], [7.846, 4.988, 21.221], [9.209, 4.993, 22.7], [6.406, 8.484, 22.749], [2.776, 8.48, 19.027], [1.153, 1.489, 22.757], [5.261, -0.265, 22.334], [4.013, 3.238, 20.75], [0.605, 10.087, 17.527], [1.667, 9.236, 14.691], [6.732, 3.236, 20.942], [2.612, 6.663, 18.106], [5.26, 6.735, 22.327], [8.325, 8.64, 19.175], [5.26, 3.236, 22.335], [7.848, 1.487, 21.227], [1.271, 3.824, 13.526], [2.379, 4.827, 19.195], [1.483, 3.238, 20.944], [7.694, 5.16, 19.142], [4.859, 0.352, 18.022], [9.26, 6.737, 20.738], [6.732, -0.263, 20.94], [8.015, 6.775, 17.108], [6.081, 3.398, 18.282], [8.141, 3.18, 18.473], [0.008, 3.238, 22.332], [6.903, 8.088, 16.017], [2.596, 4.99, 21.227], [1.152, 4.991, 22.751], [9.264, -0.258, 20.742], [0.664, 6.862, 17.992], [4.01, 6.736, 20.743], [6.405, 1.485, 22.753], [6.425, 9.807, 18.65], [7.703, 1.203, 19.138], [1.915, 3.819, 16.983], [9.365, -0.061, 18.471], [2.532, 1.764, 19.041], [4.058, 2.52, 16.608], [5.886, 8.091, 17.946], [6.569, 1.372, 14.838], [0.007, 6.738, 22.324], [8.577, 8.22, 14.883], [1.479, 6.739, 20.932], [3.962, 8.486, 22.7], [7.846, 8.487, 21.219], [2.494, 2.906, 15.301], [9.894, 4.51, 18.35], [6.73, 6.738, 20.932], [1.154, 8.485, 22.749], [2.849, -0.135, 18.343], [9.212, 8.489, 22.695], [3.961, 4.991, 22.705], [9.315, 3.735, 14.265], [5.123, 9.305, 15.44], [9.731, 3.633, 11.615], [1.068, 1.661, 15.536], [7.282, 8.78, 11.673], [3.252, 8.794, 15.255], [2.989, -0.228, 16.436], [0.948, -0.069, 15.721], [6.237, 5.954, 17.852], [2.779, 4.46, 12.875], [8.275, 2.757, 16.613], [3.711, 1.409, 14.32], [5.841, 6.481, 15.551], [9.566, 0.199, 14.992], [3.711, 0.945, 12.37], [10.2, 5.787, 12.603], [6.446, 0.775, 12.87], [10.238, 9.374, 12.906], [4.19, 6.278, 15.064]]}, "run_times": ["melt and quench of 2 cells with the learned potential PET-MAD, 64 runs (162 atoms): 2,383 to 5,736 s each on 4 vCPUs (AMD EPYC, Intel Xeon).", "r²SCAN relaxation, 128 runs (162 atoms): 90 to 1,083 s each on 16 vCPUs (AMD EPYC, Intel Xeon).", "HSE06 single point, 4 runs (162 atoms): 473 to 665 s each on 16 vCPUs (AMD EPYC, Intel Xeon)."]}